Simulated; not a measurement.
{"formula": "TmAcWO6", "space_group": "P312", "property": "point defect", "of": {"defect": "Gd on Ac's site"}, "method": {"name": "HSE06 supercell at one k-point, with the atoms held where r²SCAN left them after a search in PBEsol, and corrected for its size, with the 4f electrons of Gd held in the core, as many as Gd³⁺ has", "program": "VASP 6.6.1, with our DFT code for the band gap and the permittivities, and pydefect 0.10.1 for the correction", "known_error": "This sort of defect wasn't checked systematically, but donors' levels deeper than 0.1 eV were 0.3 eV from measured ones on average, and anion vacancies' 0.5 eV; any level at which the 4f shell of Gd gains or loses an electron is missing, and so is any charge that needs one; it binds localised holes less deeply than our study in r²SCAN, by up to 2 eV in the widest gaps."}, "notes": ["Charges from +4 to −2 were calculated, in a supercell of 54 atoms whose images lie 9.5 Å apart. There, at one mean-value k-point, away from Γ, VASP relaxed 20 defect structures with PBEsol, and then, with r²SCAN, the best at each charge that the defect held. A relaxation stops, often at its first step in the second functional, once it is predicted to gain under 4 meV more in the first or 8 meV in the second, and that gain is counted. One that runs out of steps may have up to 50 meV left. The size correction (after Kumagai and Oba) uses a static permittivity of 22 to 23 by axis.", "The 4f electrons of Gd are held in the core, so any band edge, level or trapping that they would bring is left out.", "An electron that might trap itself beside it wasn't sought. This Gd has no valence electron left to give once the defect's charge is 0, so at +2 the further holes are on the host's atoms. Only the nearest neighbours are listed, so longer bonds may be left out.", "The remaining notes are on the crystal's structure and ground state.", "Tm is calculated as trivalent, with its 4f electrons held in the core, so their moment and levels are left out. Its PAW file is pslibrary's, regenerated with an added f projector that was set by agreement with VASP.", "Tm's empty 4f level may really lie below the conduction band, and narrow the gap.", "The gap in r²SCAN is usually too narrow, unless a real 4f level lies inside it.", "With spin–orbit coupling a gap in r²SCAN is usually too narrow, so it needn't be nearer the real one than the gap without.", "The ground state's values with spin–orbit coupling are our DFT code's without it, plus the changes that VASP finds in r²SCAN, since our DFT code can't add it with our PAW files that hold 4f electrons in the core."], "caution": "Some of these results are doubtful; see the notes after them.", "structure": {"cell": {"a": 5.498, "c": 5.224}, "sites": [["Tm", "1a", 0, 0, 0], ["Ac", "1d", "1/3", "2/3", 0.5], ["W", "1e", "2/3", "1/3", 0], ["O", "6l", 0.3692, 0.0546, 0.7906]], "relaxed_in": "r²SCAN", "starting_structure": "a calculated one from the Alexandria database"}, "values": {"host_band_gap_eV": 4.68, "stable_charges": [2, 0], "further_charges_may_be_stable": true, "transition_levels": [{"charges": "+2/0", "above_valence_band_eV": 0.86, "below_conduction_band_eV": 3.82}]}, "ground_state": {"method": "r²SCAN", "program": "our DFT code", "energy_above_hull_meV_per_atom": 65, "magnetic_order_without_4f_moments": "none"}, "notes_on_the_results": {"notes": ["VASP then ran HSE06 on three of the defect's structures and on the perfect cell, with the atoms held. Those are the states that were stable in r²SCAN or might become so, and the hybrid hasn't tested any other charge. The valence-band top is the perfect cell's highest level, moved by r²SCAN's step from its k-point to the true top, and the gap of 4.7 eV is HSE06's by our DFT code. These values leave out spin–orbit coupling, which narrows the ground state's gap by 0.13 eV. The 4f electrons of Tm are held in the core, so any band edge, level or trapping that they would bring is left out.", "As the Fermi level rises through the gap, the defect's charge goes from +2 to 0. (+2/0) lies 0.86 eV above the valence-band top and 3.82 eV below the conduction-band bottom. It takes more than one electron at once, but there the charge +1 lies 0.03 eV higher, so near that a negative U isn't shown. No negative state was found to be stable in the gap.", "Counting from the valence-band top, the study from r²SCAN's energies, in the same gap, has (+2/+1) unsettled at 0.42 eV; (+1/0) at 1.00 eV. That study's energy at a charge of +1 isn't plain r²SCAN's, whose self-interaction tends to spread a carrier. The trapped hole's energy is taken from its orbital, as calculated in the same structure without that carrier.", "At a charge of 0, it has 6 O at 2.40 to 2.45 Å, where Ac had 6 O at 2.54 Å. At a charge of +2, it has 6 O at 2.25 to 2.53 Å, where Ac had 6 O at 2.54 Å, and lies 0.3 Å off the site, and 2 O atoms have moved 0.7 Å off their sites, and two O have formed a bond of 1.50 Å.", "With self-interaction taken out, the study in r²SCAN traps a hole 1.00 eV from the valence-band top, at a charge of +1. Methods can differ by half an eV or more on such a carrier, even on one structure.", "In the study in r²SCAN, the last hole at a charge of +2 is bound hardly more deeply, if at all, than one that traps itself in the perfect crystal, which gains 0.78 eV with its self-interaction avoided. So it may belong or pass to the host, and that charge may not be stable. In such a compound of W, HSE06's gap may be too wide as well as too narrow, and the levels' depths err with it.", "The remaining notes are on the crystal's structure and ground state.", "The ground state's band edges weren't searched for again with spin–orbit coupling, so its gap with that may be too wide."]}, "run_times": {"this_property": ["Our DFT code, r²SCAN single point (9 atoms, 81 k-points): 8 s on 4 vCPUs (Intel Xeon).", "Our DFT code, HSE06 single point with band energies (9 atoms, 4×4×4 k-mesh, bands at 1 k-point): 1.9 min on 16 vCPUs (Intel Xeon).", "Our DFT code, r²SCAN single point with band energies (9 atoms, 150 k-points, bands at 4 k-points): 15 s on 4 vCPUs (Intel Xeon).", "Our DFT code, r²SCAN DFPT Γ-point phonons, permittivity and Born charges with their ground state (9 atoms, 81 k-points, 160-point k-mesh for the field's response in a reduced basis, 432-point k-mesh for the sum of the electric susceptibility): 3.6 min on 16 vCPUs (Intel Xeon).", "pydefect, finite-size charge corrections, 25 runs: 2 to 4 s each on 4 vCPUs (AMD EPYC), summing to 69 s.", "Its runs, timed or not, include those on the perfect crystal, and the semilocal search for the defect's structures."]}}